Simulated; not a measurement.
{"formula": "TlBr2F", "space_group": "C2/m", "property": "electric field gradients and quadrupole couplings", "method": {"name": "r²SCAN+rVV10", "program": "dft", "known_error": "In our tests on 74 crystals, 83 quadrupole couplings of various elements lay typically 10% from the measured ones, and within 25% four times in five, though small ones can be far off."}, "notes": ["The gradients are for atoms at rest. Vzz is the tensor's principal value of largest size. A coupling is the size of eQVzz/h, for the isotope's tabulated quadrupole moment Q (Stone, IAEA, INDC(NDS)-0833, 2021).", "Spin–orbit coupling is left out, which can move the gradients at and beside Tl. In our tests it moved some heavy elements' by next to nothing, and Bi's in Bi₂Se₃ by over half.", "We haven't compared a gradient at Tl with measurement, so the known error doesn't cover it.", "The remaining notes are on the crystal's structure and ground state.", "The gap of a halide in r²SCAN+rVV10 is typically 25 to 35% too narrow, by our tests."], "caution": "Some of these results are doubtful; see the notes after them.", "structure": {"cell": {"a": 6.929, "b": 10.803, "c": 6.582, "beta": 107.95}, "sites": [["Tl", "4g", 0, 0.1647, 0], ["Br", "8j", 0.2393, 0.1689, 0.741], ["F", "4i", 0.1589, 0, 0.1794]], "relaxed_in": "r²SCAN+rVV10", "starting_structure": "a calculated one, made by putting other elements into a structure from the Materials Project or the Crystallography Open Database and relaxing it with the learned potential PET-OMat"}, "values": {"sites": {"Tl": {"Vzz_1e21_V_per_m2": 5.38, "asymmetry": 0.07}, "Br": {"Vzz_1e21_V_per_m2": -34.2, "asymmetry": 0.34, "Vzz_axis": "at 89° to its shortest bond (to Tl)", "isotope": "79Br", "quadrupole_coupling_size_MHz": 255, "highest_NQR_line_MHz": 130}, "F": {"Vzz_1e21_V_per_m2": 8.63, "asymmetry": 0.97}}}, "ground_state": {"method": "r²SCAN+rVV10", "program": "dft", "energy_above_hull_meV_per_atom": 43, "magnetic_order": "none"}, "notes_on_the_results": {"notes": ["By Löwdin's projections, Br's p orbital along the axis of Vzz holds 1.93 electrons, and the two across it 1.64 each on average. These counts move charge from anions to cations, so they compare only between sites with like neighbours, and to about 0.03 electron. In our tests such counts followed large changes of a gradient, but not always those of about 10%.", "Where the asymmetry is near 1, Vzz's sign and axis say little.", "The remaining notes are on the crystal's structure and ground state.", "Another structure of this formula, one from Alexandria in space group Immm, lies 33 meV per atom below the crystal."]}, "run_times": {"this_property": ["r²SCAN+rVV10 single point with electric field gradients (8 atoms, 180 k-points): 25 s on 4 vCPUs (Intel Xeon).", "r²SCAN+rVV10 single point (8 atoms, 180 k-points): 36 s on 4 vCPUs (Intel Xeon).", "Together these used 4.1 vCPU-minutes."]}}